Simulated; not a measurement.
{"formula": "LaMg2Si2", "space_group": "I4/mmm", "property": "plasma frequency and Fermi velocity", "method": {"name": "r²SCAN", "program": "The DFT code and BoltzTraP2 26.3.1", "known_error": "In our tests on 28 metals, its plasma frequencies missed the measured ones by 13% in the median and were mostly too high, most of all in the magnets Fe and FeSn, at 1.7 and 2.6 times the measured."}, "notes": ["BoltzTraP2 interpolated the bands from 444 irreducible k-points. The sums over the Fermi surface are at 300 K, without spin–orbit coupling. The plasma frequency is Drude's, unscreened. All electrons are taken to have one mean free path λ, which isn't calculated. Correlations that make electrons heavier are left out."], "caution": "The crystal's structure or ground state is in some doubt; see the notes after the results.", "values": {"plasma_frequency_eV": 4.66, "rms_fermi_velocity_1e5_m_per_s": 6.46, "resistivity_times_mean_free_path_1e-16_ohm_m2": 15.4, "lowest_plasma_frequency_eV": 3.23, "highest_plasma_frequency_eV": 6.65, "resistivity_times_mean_free_path_along_best_axis_1e-16_ohm_m2": 7.98, "resistivity_times_mean_free_path_along_worst_axis_1e-16_ohm_m2": 28.7}, "structure": {"cell": {"a": 4.341, "c": 11.466}, "sites": [["La", "2a", 0, 0, 0], ["Mg", "4d", 0, 0.5, 0.25], ["Si", "4e", 0, 0, 0.3947]], "relaxed_in": "r²SCAN", "starting_structure": "a calculated one from the Alexandria database"}, "ground_state": {"method": "r²SCAN", "program": "dft", "energy_above_hull_meV_per_atom": 21, "magnetic_order": "none"}, "notes_on_the_results": {"notes": ["The plasma frequency is 3.23 eV in the ab plane and 6.65 along c, with a root mean square of 4.66. On their own k-mesh, these sums have 0.43 states per eV and atom at the Fermi level.", "The resistivity times λ is 28.7 × 10⁻¹⁶ Ω m² in the ab plane and 7.98 along c, with a harmonic mean of 15.4.", "The remaining notes are on the crystal's structure and ground state.", "The crystal lies 21 meV per atom above another structure of this formula, one from the Materials Project in space group P4/mmm."]}, "run_times": {"this_property": ["r²SCAN single point with band energies, 4 runs (5 atoms, 400 k-points): from 7 s (bands at 87 k-points) to 19 s (bands at 320 k-points) on 4 vCPUs (AMD EPYC), summing to 53 s.", "r²SCAN single point with band energies (5 atoms, 400 k-points, bands at 444 k-points): 6 s on 16 vCPUs (AMD EPYC).", "BoltzTraP2, band interpolation and Boltzmann transport, 3 runs (5 atoms, 4 bands): from 7 s (180 irreducible k-points) to 12 s (444 irreducible k-points) on 4 vCPUs (AMD EPYC), summing to 30 s.", "Together these used 7.1 vCPU-minutes."]}}